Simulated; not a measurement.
{"formula": "VAu3", "space_group": "P4/nmm", "property": "magnetic ground state among collinear orders", "method": {"name": "r²SCAN", "program": "dft", "known_error": "On metals of V to Ni other than oxides and halides in our tests, it told rightly whether a magnet has a net moment or is an antiferromagnet in 82 of 96, made strong magnets' net moments 14% too large on average, and gave moments to 13 of 22 that have no magnetic order. Its competing phases and elements may have used any of our builds. Put on one zero, their energies agreed within 0.13 meV per atom in nine of ten, but about one magnetic run in fifty ended in another state."}, "notes": ["The moments are spins alone, and a site's is that within a sphere whose radius is about 0.4 of its atom's shortest bond.", "The values with spin–orbit coupling rest on a further run, with no atom moved and the spins started along c. All the others leave it out.", "Plain r²SCAN's moments in the antiferromagnetic metals that we tested were about right where the measured ones are large, but 1 to 2 μB too high where those are about 2 μB or less. Plain r²SCAN also gives moments, small or large, to many metals that have no magnetic order."], "caution": "Some of these results are doubtful; see the notes after them.", "values": {"magnetic_order": "antiferromagnetic", "kind_of_order_is_decided_in_this_method": true, "net_moment_μB_per_formula_unit": 0.0, "site_moments_μB": {"V": [1.93, -1.93]}, "with_spin_orbit": {"sizes_of_spin_moments_μB": {"V": 1.9}}, "without_it_on_the_same_k_points": {"sizes_of_spin_moments_μB": {"V": 1.92}}, "list_of_orders": [{"order": "spins opposed in all of the V–V pairs at 2.86 Å, none at 3.39 Å and none at 10.54 Å", "energy_meV_per_magnetic_atom": -231}, {"order": "the ground state's order (spins opposed in all of the V–V pairs at 2.86 Å, none at 3.39 Å and all at 10.54 Å)", "energy_meV_per_magnetic_atom": -231}, {"order": "spins opposed in half of the V–V pairs at 2.86 Å, half at 3.39 Å and half at 10.54 Å", "energy_meV_per_magnetic_atom": -145}, {"order": "spins opposed in half of the V–V pairs at 2.86 Å, all at 3.39 Å and half at 10.54 Å", "energy_meV_per_magnetic_atom": -143}, {"order": "parallel spins (1.2 μB on V)", "energy_meV_per_magnetic_atom": 0}]}, "structure": {"origin_choice": 2, "cell": {"a": 3.394, "c": 11.811}, "sites": [["V", "2c", 0.25, 0.25, 0.0657], ["Au", "2c", 0.25, 0.25, 0.3067], ["Au", "2c", 0.25, 0.25, 0.5646], ["Au", "2c", 0.25, 0.25, 0.827]], "relaxed_in": "r²SCAN", "starting_structure": "a calculated one from the Alexandria database"}, "ground_state": {"method": "r²SCAN", "program": "dft", "energy_above_hull_meV_per_atom": 95}, "notes_on_the_results": {"notes": ["By their coarse meshes of k-points, the list's energies can be several meV off.", "The crystal's relaxation moved far from the starting structure.", "The crystal lies 95 meV per atom above another structure of this formula, one from Alexandria in space group P4/mmm.", "Spins are opposed in all of the V–V pairs at 2.86 Å and in none at 3.39 Å. The spins form alternating (001) layers, 1.6 to 10.3 Å apart.", "This is the lowest state found from 22 collinear starts. The list's distances and energies, per V, are from rougher runs with fewer k-points, on one structure close to the final one. With the two compared states relaxed and with the full k-points, this state lies 131 meV per V below parallel spins. The order that is lowest in the list ends 3.9 meV per V above this one. The list leaves out further states, from −2.9 up."]}}